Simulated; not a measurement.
{"formula": "CaMg(AsO4)F", "space_group": "C2/c", "property": "quasiparticle band gap", "method": {"name": "G₀W₀ from r²SCAN, without phonons or spin–orbit coupling, but for the values that name the coupling", "program": "dft", "known_error": "In our tests on 11 crystals to which it gave over 7 eV, G₀W₀ from r²SCAN missed the measured band gap by 0.45 eV on average and by up to 0.9, and was too wide in all five oxides and too narrow in three of four fluorides."}, "notes": ["For the gap with spin–orbit coupling, each band edge is moved as the coupling moves it in r²SCAN.", "Excitons absorb light below this gap: by some tens of meV in a covalent semiconductor, by up to several tenths of an eV in an oxide, and by 1 to 4 eV where molecular ions or separate groups, such as NO₂⁻ or VO₄³⁻, hold them.", "The DFT code gives the quasiparticle levels, and our own scripts extrapolate them in plane waves and k-points and interpolate them onto a denser mesh of k-points."], "values": {"band_gap_eV": 7.78, "gap_type": "direct", "valence_top_at": "Γ", "conduction_bottom_at": "Γ", "least_direct_gap_eV": 7.78, "numerical_error_eV": 0.08, "quasiparticle_weight_at_valence_top": 0.8, "quasiparticle_weight_at_conduction_bottom": 0.85, "gap_between_the_same_states_in_r²SCAN_eV": 5.11, "gap_between_the_same_states_with_bare_exchange_eV": 15.3, "band_gap_with_spin_orbit_eV": 7.79, "least_direct_gap_with_spin_orbit_eV": 7.79}, "structure": {"cell": {"a": 6.698, "b": 8.944, "c": 7.066, "beta": 113.42}, "sites": [["Ca", "4e", 0, 0.3322, 0.25], ["Mg", "4a", 0, 0, 0], ["As", "4e", 0, 0.6787, 0.25], ["O", "8f", 0.1133, 0.2151, 0.6203], ["O", "8f", 0.179, 0.438, 0.9231], ["F", "4e", 0, 0.0818, 0.25]], "relaxed_in": "r²SCAN", "starting_structure": "a measured one from the Crystallography Open Database"}, "ground_state": {"method": "r²SCAN", "program": "dft", "energy_above_hull_meV_per_atom": 0, "band_gap_eV": 5.11, "magnetic_order": "none"}, "notes_on_the_results": {"notes": ["On 40 k-points, with the screening and the empty bands cut off at 100 eV, G₀W₀'s gap is an unconverged 7.44 eV. Extrapolating the mesh, from 18 and 40 points, changes that by −0.01 eV. Extrapolating the basis, by runs with harder PAW files and cutoffs of up to 260 eV on a coarser mesh, and by a remainder that is fitted to higher cutoffs in small cells, changes it by +0.35 eV. The numerical error is about ±0.08 eV, mostly from the basis.", "Leaving out phonons usually makes so wide a gap wider than the real one, but G₀W₀ itself can fall short here, and the two errors then partly cancel: against measured gaps with the phonons' narrowing removed, G₀W₀ from r²SCAN was 0.3 eV too narrow in MgO and 0.9 in LiF.", "Spin–orbit coupling changes r²SCAN's gap by under 0.02 eV."]}, "run_times": {"this_property": ["G₀W₀@r²SCAN quasiparticle energies with their ground state, 4 runs (16 atoms): from 8 s (3 k-points, 507 bands, 100 eV screening cutoff) to 29 s (3 k-points, 1,001 bands, 165 eV screening cutoff) on 4 vCPUs (AMD EPYC), summing to 81 s.", "G₀W₀@r²SCAN quasiparticle energies with their ground state, 2 runs (16 atoms): 20 s (40 k-points, 507 bands, 100 eV screening cutoff) and 20 s (3 k-points, 1,915 bands, 260 eV screening cutoff) on 16 vCPUs (AMD EPYC).", "r²SCAN single point with band energies (16 atoms, 48 k-points, bands at 19 k-points): 8 s on 4 vCPUs (AMD EPYC).", "r²SCAN+SOC single point with band energies (16 atoms, 48 k-points, with a search for the band edges over many further k-points): 11 s on 16 vCPUs (AMD EPYC).", "Together these used 20 vCPU-minutes."]}}